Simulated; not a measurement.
{"formula": "SmOCl", "space_group": "P4/nmm", "property": "refractive index and optical absorption", "method": {"name": "r²SCAN by independent particles, moved to HSE06's gap, without excitons, local fields, phonons or spin–orbit coupling", "program": "our DFT code"}, "notes": ["The 4f electrons of Sm are held in the core, so every transition from or to them is missing, and the real crystal can absorb light below these onsets.", "The onsets share the error of HSE06's gap. In our tests on 19 crystals other than halides to which it gave over 6 eV, HSE06 missed the measured gap, mostly an edge of absorption, by 0.65 eV on average, and was usually too narrow.", "The remaining notes are on the crystal's structure and ground state.", "Sm is calculated as trivalent, with its 4f electrons held in the core, so their moment and levels are left out. Its PAW file is pslibrary's, regenerated with an added f projector that was set by agreement with VASP.", "The gap in r²SCAN is usually too narrow, but the 4f levels that are left out, above all Pr's and Tb's, can really lie inside a wide gap, and make the real one narrower still."], "caution": "The crystal's structure or ground state is in some doubt; see the notes after the results.", "structure": {"origin_choice": 2, "cell": {"a": 3.985, "c": 6.743}, "sites": [["Sm", "2c", 0.25, 0.25, 0.1719], ["O", "2a", 0.75, 0.25, 0], ["Cl", "2c", 0.25, 0.25, 0.6285]], "relaxed_in": "r²SCAN", "starting_structure": "a measured one from the Crystallography Open Database"}, "values": {"refractive_index_at_long_wavelengths": 1.99, "electronic_permittivity": 3.95, "refractive_index_at_589_nm": 2.02, "refractive_index_at_589_nm_by_polarisation": {"across c": 2.03, "along c": 1.99}, "birefringence_at_long_wavelengths": 0.039, "birefringence_at_589_nm": 0.041, "abbe_number": 44, "onset_of_direct_absorption_at_1_per_μm_eV": 6.82, "onset_above_band_gap_eV": 0.61, "onset_of_direct_absorption_at_10_per_μm_eV": 7.06, "direct_absorption_at_589_nm_per_μm": 0, "efficiency_of_an_ideal_solar_cell_0.5_μm_thick_by_direct_absorption_percent": 0.0}, "measured": ["The measured optical gap is 4.74 eV, from a Tauc plot for an indirect gap, at an unstated temperature, by diffuse reflectance, on a powder, taken here to be of the form with space group P4/nmm (Pan et al., arXiv:2401.06741, 2024). The calculation holds the 4f electrons of Sm in the core, and so leaves out their levels, which may set a measured gap.", "A measured optical gap includes the effect of vibrations, which usually narrow it, by as much as 1 eV in the widest gaps. The exciton's binding lowers it too, and only some calculations include that. It can lie above a calculated one where the gap is indirect or forbidden, or where it is read from a Tauc plot, which depends on the kind of transition that is assumed."], "ground_state": {"method": "r²SCAN", "program": "our DFT code", "energy_above_hull_meV_per_atom": 0, "magnetic_order_without_4f_moments": "none"}, "notes_on_the_results": {"notes": ["Every transition is moved up by 0.87 eV, which makes the least direct gap 6.20 eV, as in HSE06. That is also its band gap.", "The transition across r²SCAN's least direct gap, at Γ, is forbidden or nearly so: its Kane energy 2|p|²/m is under 0.01 eV. The first transition at that point whose mean Kane energy is 1 eV or more lies 1.29 eV higher.", "Direct absorption that is under 1 per μm, but can still matter in a thick piece, begins at the least direct gap of 6.20 eV.", "Some polarisation reaches 1 per μm at 6.79 eV, and at 6.98 eV all of them do, a spread of 0.19 eV. By axis, it is first reached at 6.79 eV across c and 6.98 eV along c.", "Up to 13 eV, the mean ε₂, smoothed, has peaks of 9.2 at 9.1 eV and 7.8 at 10.4 eV.", "The remaining notes are on the crystal's structure and ground state.", "Only estimates put some other structures of this formula higher, so one may still be lower. They rest partly on a stored DFT result in VASP's r²SCAN, shifted by a fit to the scale of our DFT code's r²SCAN, and partly on a structure that a learned potential relaxed, and DFT didn't."], "on_the_method": {"known_error": "We have no test with 4f electrons held in the core, and in our tests on 54 other crystals with direct gaps over 1.2 eV, it missed the refractive index measured below the gap by 3% on average."}}, "run_times": {"this_property": ["Our DFT code, HSE06 single point with band energies (6 atoms, 75 k-points, bands at 6 k-points): 35 s on 16 vCPUs (AMD EPYC).", "Our DFT code, r²SCAN single point with independent-particle optics, 2 runs (6 atoms, 150 k-points): 6 s (1 k-point for the optics, 24 empty bands) and 50 s (32 empty bands) on 4 vCPUs (AMD EPYC).", "Together these used 13 vCPU-minutes."]}}